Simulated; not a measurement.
{"formula": "LiAlS2", "space_group": "Pna2_1", "property": "band gap", "method": {"name": "HSE06, without phonons or spin–orbit coupling, but for the values that name the coupling", "program": "dft", "known_error": "In our tests on crystals other than halides to which it gave 4 to 6 eV, HSE06 missed 14 measured band gaps by 0.4 eV on average, nearly always too narrow, and 28 edges of absorption by as much, either way."}, "notes": ["HSE06's band edges were sought on its k-mesh, at points where the ground state's bands lie at or near their edges, and where its own levels pointed to a narrower gap. So a place that symmetry doesn't fix is usually taken from those bands, and is only rough.", "Coordinates of k are in the reciprocal axes of the conventional cell."], "structure": {"cell": {"a": 6.509, "b": 7.871, "c": 6.21}, "sites": [["Li", "4a", 0.0846, 0.1225, 0], ["Al", "4a", 0.0737, 0.626, 0.0046], ["S", "4a", 0.0639, 0.6134, 0.3687], ["S", "4a", 0.0957, 0.1392, 0.3933]], "relaxed_in": "r²SCAN", "starting_structure": "a calculated one from the Materials Project"}, "values": {"band_gap_eV": 5.32, "gap_type": "indirect", "valence_top_at": "Γ", "conduction_bottom_at": "near k = (0.42, 0.08, 0.33)", "least_direct_gap_eV": 5.37, "least_direct_gap_at": "Γ", "band_gap_with_spin_orbit_eV": 5.31}, "ground_state": {"method": "r²SCAN", "program": "dft", "energy_above_hull_meV_per_atom": 0, "band_gap_eV": 4.77, "magnetic_order": "none"}, "notes_on_the_results": {"notes": ["The gap with spin–orbit coupling is HSE06's, less the 0.01 eV that the coupling takes from the gap in r²SCAN on this structure."]}, "run_times": {"this_property": ["HSE06 single point with band energies (16 atoms, 3×3×3 k-mesh, bands at 11 k-points): 23 s on 16 vCPUs (AMD EPYC).", "r²SCAN+SOC single point with band energies (16 atoms, 36 k-points, with a search for the band edges over many further k-points): 49 s on 16 vCPUs (Intel Xeon).", "Together these used 19 vCPU-minutes.", "Of these, the runs added for a study of the band edges with spin–orbit coupling (methods run: r²SCAN+SOC) used 13 vCPU-minutes.", "A calculation may also rest on runs that weren't added for it."]}}